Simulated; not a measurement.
{"step": "Pt(CH3)2(CO)2* → Pt(CH2)(CH3)(CO)2* + H*", "covered_by": "Pt*, 28 in the cell, or 17.7 a nm²", "face": "PtSi(011)", "about": "Part of a network of reactions for the thermal atomic layer deposition of PtSi on itself. The slab was cut from the crystal at rev-vdW-DF2's lattice (a = 5.657, b = 3.626, c = 5.967 Å), and is 8.2 Å thick, with its lowest 50% of atoms held and Si outermost. In rev-vdW-DF2 it had the lowest surface energy of 37 endings of 9 low-index faces that aren't polar, each in its smallest cell, at chemical potentials midway between those of the film's equilibria with its two neighbouring solids. In rev-vdW-DF2's tests of this slab with Cl, CO and an adatom, a finer k-mesh than the energies' moved an energy of adsorption by up to 0.02 eV (1.4%), and more held layers by 0.11 eV (9.7%), where the percentages are of those energies' mean size.", "method": "Plane-wave PAW DFT in our DFT code. rev-vdW-DF2 made the structures and vibrations, from starts that learned potentials proposed, and r²SCAN+rVV10, optB88-vdW and RPBE are single points on those structures. optB88-vdW is close kin to rev-vdW-DF2, so their agreement shows little. RPBE has no dispersion, so it binds large fragments too weakly, to the slab and to each other. A star marks what is adsorbed. Energies are electronic, with no zero-point energy unless they say so. PET-MAD ran with D3 dispersion. The slab is Pt48Si48, with its lowest 48 atoms held, in a cell of 1.58 nm² by 27.5 Å, with a dipole correction. Its k-mesh is 2×2 shifted for structures and 2×2 shifted for energies, which are extrapolated from a Gaussian smearing of 0.2 eV. Each energy had a search for lower electronic states. rev-vdW-DF2's also tested for a magnet, and the other methods have spin only where it found one. In a bond or a structure the slab's atoms are marked (s) and the layer's (l), and z is from the slab's highest atom under the layer alone. Atoms count as bonded within 1.22 times the sum of their covalent radii plus 0.1 Å, and hollows of different stacking aren't told apart. Wavenumbers are with the slab held still, so by the reduced mass the stretch of a bond to one of its atoms is too low, by up to about half where that atom is much the lighter. The layer is held still too, so the stretch of a heavy atom's bond to one of its light atoms can be several times too low. The layer serves as the surface. Its atoms stay near their places in the lowest arrangement found in which all touch the slab, and none of the slab's moves by over about 1.8 Å. Each energy is taken against that layer alone. Whatever the equation names is added to the whole layer. Whether such a layer would form, or last at a process's temperature, isn't tested here. Each reactant and product is at its lowest found, in a cell of its own with the whole layer.", "the_layer_alone_in_rev-vdW-DF2": {"copies_by_their_bonds": {"Pt to 1 Si": 14, "Pt to 1 Pt and 2 Si": 4, "Pt to 2 Pt and 1 Si": 4, "Pt to 1 Pt and 1 Si": 4, "Pt to 3 Pt and 2 Si": 2}, "contacts_of_bonding_length_between_copies": {"Pt–Pt": 84}, "it_rebuilds_the_face": "It moves atoms of the slab by up to about 1.1 Å."}, "search": "The learned potential PET-MAD began 18 scans and 40 guesses with the bonds half made, and refined the lowest. DFT tried 2 of its lowest paths, and a lower one may exist. Moves between sites are taken to be faster than the step.", "known_errors": ["Against 15 barriers of small molecules on Ru, Rh, Ir and NiAl, derived from measurements (three are those of functionals that match molecular beams, one of them RPBE), the mean absolute error was 0.41 eV (46% of the mean size) in rev-vdW-DF2, 0.50 (55%) in r²SCAN+rVV10, 0.35 (39%) in optB88-vdW and 0.16 (18%) in RPBE. On average rev-vdW-DF2 put the 7 from the gas 0.56 eV (77%) too low, the 5 splittings on the surface 0.29 eV (31%) too low and the 3 recombinations 0.28 eV (22%) too high. In rev-vdW-DF2, 29 differences between them of over 0.2 eV (0.87 on average) were 58% off, and 86% had the right sign. So rev-vdW-DF2 missed our pass mark (0.2 eV and 25%, with differences under 50% off and 85% right in sign). RPBE met it. Trends between faces are barely tested. No measured case had a halogen, a precursor or a large ligand, or was on Mo or a silicide.", "In all 26 whole reactions that were checked against tabulated enthalpies (of metal halides, carbonyls and RuO₄), all four methods put the way from the gaseous precursor to the film too far uphill, by a mean 1.6 to 1.9 eV a molecule (47% to 57% of the mean size). Their spread doesn't show this error, and how it's shared among the steps is unknown.", "That check is of clean faces. Among spectators only two values were checked, water's binding among O on Ru and CO's barrier to burning among O on Rh (with 0.44 of a layer, against the measured 0.5), and the mean absolute error was 0.18 eV (20% of the mean size) in rev-vdW-DF2, 0.33 (37%) in r²SCAN+rVV10, 0.18 (21%) in optB88-vdW and 0.27 (30%) in RPBE. These are too few for a pass.", "A lower arrangement may exist. A fragment that is no step's reactant has seldom had such a start.", "It found one for 1 of the 2 that had none.", "In 14 random cases with no spin in the narrower cells, VASP's r²SCAN+rVV10 gave the saddles' heights over their two ends within 0.008 eV of this program's on average (1.0% of their mean size), and 0.04 eV at worst."], "outcome": "On the lowest proposed path DFT couldn't converge this step's saddle, so the barrier is only an estimate, which may be too high or too low. The top is no stationary point: DFT relaxed it with its reacting coordinates held where PET-MAD's path was highest, and with springs on any other bond within the adsorbate that was about to part. ", "top_above_the_free_molecule_eV": {"clean": {"rev-vdW-DF2": -0.69, "r²SCAN+rVV10": -1.03, "optB88-vdW": -0.68, "RPBE": 0.62}}, "in_rev-vdW-DF2": {"apart": {"Pt(CH3)2(CO)2*": "Pt to 4 Pt; C to 1 Pt (×2)", "H*": "H to 2 Pt"}, "at_the_top": {"bonds_to_the_slab_Å": {"Pt1–Pt(l)": [2.78, 2.78, 2.82, 2.89, 3.04], "C2–Pt(l)": [2.16], "H3–Pt(l)": [1.82, 1.85], "C10–Pt(l)": [2.01], "C12–Pt(l)": [1.93]}, "own_bonds_Å": {"Pt1–C2": 2.1, "Pt1–C6": 2.12, "Pt1–C10": 2.09, "C10–O11": 1.18, "Pt1–C12": 2.17, "C12–O13": 1.17}, "bader_charge_e": -0.04, "bader_charges_e": {"Pt1": 0.34, "C2": -0.25, "C6": -0.09, "C10": 0.92, "O11": -1.07, "C12": 0.92, "O13": -1.07}, "work_function_eV": {"the_layer_alone": 5.58, "with_it": 5.39}, "wavenumbers_cm-1": "557i 49 74 80 82 92 110 132 167 188 221 273 283 347 381 408 415 426 450 489 514 608 758 792 843 973 1025 1194 1326 1367 1403 1424 1822 1861 2966 2971 3049 3068 3074", "structure_Å": "Pt1 0.00 0.00 3.33; C2 -1.02 -1.75 3.87; H3 -1.31 -3.00 3.16; H4 -0.76 -2.14 4.86; H5 -2.10 -1.58 3.79; C6 0.77 -0.13 5.31; H7 1.66 0.51 5.38; H8 1.04 -1.17 5.50; H9 -0.01 0.22 5.99; C10 -1.93 0.80 3.29; O11 -2.66 1.15 4.13; C12 0.59 2.07 3.62; O13 0.29 2.85 4.44; Pt(l) 0.27 -2.59 2.35; Pt(l) 1.78 1.77 2.13; Pt(l) -1.98 0.53 1.30; Pt(l) 0.59 -0.28 0.36; Pt(l) 2.42 -0.94 2.23; Pt(l) -1.83 -4.27 1.92"}}, "notes": ["The two faces' tops are bound in unlike ways, so their difference includes a change of path."], "doubts": ["Some of these results are doubtful; see the notes after them."], "notes_on_the_results": {"doubts": ["In rev-vdW-DF2 2 of 5 starts of Pt(CH3)2(CO)2* didn't stay as they were. The lowest of those became Pt(CH3)2(CO)* + CO*, 0.52 eV below the given state, which may be short-lived.", "On PET-MAD 32 of 112 starts of Pt(CH3)2(CO)2* broke up, so it may split as it lands. Its state is only the lowest that stayed whole.", "The top moves distant atoms of the slab or the layer by up to 0.52 Å, so its energy may include a change of the face itself."]}, "run_times": ["a search for a fragment's layers with the learned potential PET-MAD (128 atoms): 9,086 s on 16 vCPUs (AMD EPYC).", "anneals by molecular dynamics, and relaxations with a learned potential, and not DFT (124 atoms): 121 s on one shared H100.", "relaxations with a learned potential, and not DFT (124 atoms): 1 s on one shared H100.", "rev-vdW-DF2 relaxation of a slab in our DFT code, 5 runs (124 atoms): 258 to 484 s each on 16 vCPUs (AMD EPYC, Intel Xeon).", "rev-vdW-DF2 single point on a slab in our DFT code, with a search for lower electronic states, 4 runs (124 to 137 atoms): 82 to 1,051 s each on 16 vCPUs (AMD EPYC, Intel Xeon).", "a search for a fragment's poses with the learned potential PET-MAD (137 atoms): 2,785 s on 16 vCPUs (Intel Xeon).", "a search for a step's saddles with the learned potential PET-MAD (137 atoms): 2,279 s on 16 vCPUs (AMD EPYC).", "rev-vdW-DF2 search for a saddle and its ends in our DFT code, with the learned potential PET-MAD choosing the steps (137 atoms): 3,483 s on 16 vCPUs (AMD EPYC).", "r²SCAN+rVV10 single point on a slab in our DFT code, with a search for lower electronic states, 2 runs (124 to 137 atoms): 288 to 641 s each on 16 vCPUs (AMD EPYC, Intel Xeon).", "optB88-vdW single point on a slab in our DFT code, with a search for lower electronic states, 2 runs (124 to 137 atoms): 97 to 150 s each on 16 vCPUs (AMD EPYC, Intel Xeon).", "RPBE single point on a slab in our DFT code, with a search for lower electronic states, 2 runs (124 to 137 atoms): 66 to 142 s each on 16 vCPUs (Intel Xeon).", "rev-vdW-DF2 force constants of an adsorbate by finite differences in our DFT code, 3 runs (137 atoms): 663 to 1,695 s each on 16 vCPUs (AMD EPYC, Intel Xeon)."]}